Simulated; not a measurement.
{"formula": "LaBO3", "space_group": "Ama2", "property": "effective masses", "method": {"name": "r²SCAN without spin–orbit coupling or phonons, as the bare bands' conductivity masses, averaged over each edge's carriers at 300 K", "program": "The DFT code and BoltzTraP2 26.3.1", "known_error": "In our tests against HSE06 with spin–orbit coupling, r²SCAN's mean masses were 8% off for the electrons of 12 semiconductors and 13% off for the holes of nine, which were mostly too light."}, "notes": ["A carrier's mass is the harmonic mean over directions.", "The distance to the next band is the least at one k-point, among the states within 0.1 eV of the edge.", "A density-of-states mass gives the effective density of states at 300 K, and can lie under the conductivity mass where a band isn't parabolic.", "Coordinates of k are in the reciprocal axes of the conventional cell.", "The remaining notes are on the crystal's structure and ground state.", "The gap in r²SCAN is typically 20 to 30% too narrow, by our tests."], "values": {"electron_mass_mₑ": 1.3, "electron_masses_by_direction_mₑ": {"along b": 1.2, "along c": 1.3, "along a": 1.6}, "electron_density_of_states_mass_mₑ": 1.2, "effective_density_of_conduction_states_at_300_K_per_cm3": 3.3e+19, "conduction_bottom_at": "Γ", "distance_to_the_next_conduction_band_eV": 0.16, "hole_mass_mₑ": 1.2, "hole_masses_by_direction_mₑ": {"along a": 0.51, "along b": 4.1, "along c": 4.6}, "hole_density_of_states_mass_mₑ": 2.0, "effective_density_of_valence_states_at_300_K_per_cm3": 7.1e+19, "valence_top_at": "zone-boundary point k = (0, 1, 0)", "distance_to_the_next_valence_band_eV": 0.49}, "structure": {"cell": {"a": 8.984, "b": 6.925, "c": 4.432}, "sites": [["La", "4a", 0, 0, 0], ["B", "4b", 0.25, 0.1368, 0.4198], ["O", "4b", 0.25, 0.0669, 0.1298], ["O", "8c", 0.1115, 0.1699, 0.5474]], "relaxed_in": "r²SCAN", "starting_structure": "a calculated one from the Alexandria database"}, "ground_state": {"method": "r²SCAN", "program": "dft", "energy_above_hull_meV_per_atom": 82, "magnetic_order": "none"}, "notes_on_the_results": {"notes": ["The remaining notes are on the crystal's structure and ground state.", "The crystal lies 82 meV per atom above another structure of this formula, a measured one (COD 2208746) in space group Pnma."]}, "run_times": {"this_property": ["r²SCAN single point with band energies (10 atoms, 64 k-points, bands at 80 k-points): 21 s on 4 vCPUs (Intel Xeon).", "r²SCAN single point with band energies, 4 runs (10 atoms, 64 k-points): from 13 s (bands at 286 k-points) to 23 s (bands at 320 k-points) on 16 vCPUs (Intel Xeon), summing to 70 s.", "BoltzTraP2, band interpolation and Boltzmann transport (10 atoms, 5 bands, 577 irreducible k-points): 7 s on 4 vCPUs (AMD EPYC).", "Together these used 21 vCPU-minutes."]}}